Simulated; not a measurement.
{"formula": "La2HfIn9", "space_group": "P4/mmm", "property": "Bader charges", "method": {"name": "r²SCAN, with Bader's analysis of the density", "program": "our DFT code", "known_error": "In our tests on over 100 crystals, our DFT code's and VASP's mean charges of an element differed by 0.01 e in the median, and by about 0.3 e at most, in perchlorates, where our DFT code's match a calculation with all the electrons."}, "notes": ["Sites are numbered by element in the order of the structure's list, and are given only where an element's atoms differ by 0.05 e or more.", "A Bader charge is not an oxidation state: in a salt it's usually smaller, and in an alloy it also counts how the atoms share the space.", "Our own script averages the atoms' charges, and gives any maximum of the density on a bond between two like atoms of a non-metal or metalloid to those atoms.", "Electrons between the atoms, as in an electride, count as an atom's unless the density has a maximum there.", "The values leave out spin–orbit coupling."], "structure": {"cell": {"a": 4.684, "c": 13.886}, "sites": [["La", "2g", 0, 0, 0.3236], ["Hf", "1a", 0, 0, 0], ["In", "1c", 0.5, 0.5, 0], ["In", "2e", 0, 0.5, 0.5], ["In", "2h", 0.5, 0.5, 0.33], ["In", "4i", 0, 0.5, 0.1524]], "relaxed_in": "r²SCAN", "starting_structure": "a calculated one, made by putting other elements into a structure from the Materials Project or the Crystallography Open Database and relaxing it with the learned potential PET-OMat"}, "values": {"mean_charges_e": {"La": 1.22, "Hf": 1.08, "In": -0.39}, "charges_of_unlike_sites_e": {"In1": -0.31, "In2": -0.39, "In3": -0.4, "In4": -0.41}, "mean_basin_volumes_Å3": {"La": 23.4, "Hf": 19.4, "In": 26.5}}, "ground_state": {"method": "r²SCAN", "program": "our DFT code", "energy_above_hull_meV_per_atom": 32, "magnetic_order": "none"}, "run_times": {"this_property": ["Our DFT code, r²SCAN single point with Bader charges (12 atoms, 288 k-points): 46 s on 4 vCPUs (AMD EPYC)."]}}